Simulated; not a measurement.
{"subject": "Diffusion of one Sb adatom on bare GaAs(110)", "series": ["Adatoms on bare GaAs(110), in which the adatom changes", "Sb adatoms on bare faces of compounds and semiconductors, in which the substrate changes"], "substrate": "The cell has Ga₃₀As₃₀ and one adatom, in 11.98 × 11.30 Å at 90°, and is 24.0 Å high. The slab was cut from the bulk crystal, with 5 atomic layers and a bare, relaxed back. The lowest 2 are held. Its lattice constants are r²SCAN+rVV10's. The clean slab was relaxed in each semilocal method, also from one random shake, which found nothing lower by over 0.02 eV.", "method": {"r²SCAN+rVV10": "Plane-wave PAW in the DFT code, with a cutoff of 450 eV (the middle of a smooth one), 2 × 2 k-points shifted off Γ, Gaussian smearing of 0.01 eV extrapolated to zero, and a dipole correction. Spin is collinear, with a free moment. Each site and saddle is converged to 0.03 eV/Å on DFT's own forces, and each saddle's DFT curvature along its path is negative or nearly zero, unless a doubt says otherwise. Forces had an SCF tolerance of 1e-6 eV an atom, which is looser than the default. Each energy had the default, and the program's search for lower electronic states.", "rev-vdW-DF2": "Converged in the same way in the same cell, with a cutoff of 420 eV. Its points began at r²SCAN+rVV10's, and it had no search of its own for other sites or paths.", "PBEsol": "Converged in the same way in the same cell, with a cutoff of 420 eV. Its points began at r²SCAN+rVV10's, and it had no search of its own for other sites or paths.", "HSE06+D3(BJ)": "Single points on r²SCAN+rVV10's structures, at 420 eV, with the search for lower electronic states. D3 has its published weights, under which its coefficients can jump along a path, so the barriers are HSE06's without it. Only each route's highest saddle was repeated.", "search": "The learned potential PET-MAD-S v1.6.0, corrected to this case's 41 r²SCAN+rVV10 points, proposed the structures. From 16 unlike places it found 1 site and traced 2 paths between sites. Exchange with the surface's atoms isn't covered. Every energy here is DFT's, but which sites a saddle joins, and the stability of each point in other directions, rest on that corrected potential. Further rounds let routes stop at minima beneath the surface that lie above the lowest site, but DFT converged no lower route, so the sites and routes are the earlier rounds'.", "left_out": "The energies have no zero-point or thermal part, and no spin–orbit coupling. The cell is neutral, and the surface has no defects but those named."}, "known_errors": ["Against 87 measured barriers on flat faces, mostly of metals, r²SCAN+rVV10's median error is 26% (0.08 eV), more often too high than too low, which misses our mark of 20%. Between cases that share an adatom or a substrate and differ by over 0.1 eV, it has the right order in 169 of 186 pairs, with a mean error of 47% of the mean difference. The measurements have errors too, and those of different laboratories sometimes differ severalfold. Only 9 of them aren't on metals (Ge(001), Si(001), TiO2(110), graphene), and there the median error is 31% (0.09 eV), or 26% in PBEsol.", "Against 26 measured adsorption energies of metal atoms, nearly all on metals, r²SCAN+rVV10's median error is 26% (0.53 eV; always guessing the measured median gives 15%), and it binds too strongly in 21. That misses our mark of 10%.", "A harder search from other starts, begun on another potential, was made for 19 random cases of this sort (4 slower ones, on the less symmetric faces above all, had not ended, and may do worse). It changed 1 of 18 barriers by over 0.03 eV (+0.12 eV), and 3 more had a value in only one of the searches. Rearranged structures are only met by chance, and it met one over 0.1 eV below the usual search's lowest in 4 of those cases. In one its lowest site was 0.1 eV (3%) lower.", "Thicker or wider slabs of this sort weren't tried with an adatom."], "meanings": "An adsorption energy is from the clean slab and the free atom, and is negative where the atom binds. A barrier for hopping is the highest saddle on the lowest route that was found from the adatom's lowest site to a copy of it, less that site's energy. A structure counts as rearranged, and not as a site, if an atom of the slab has left its place, or if the adatom lies over 2 Å below where it would touch the slab from above (by covalent radii).", "energies_eV": {"barrier for hopping, in the easiest direction": {"r²SCAN+rVV10": 0.416, "rev-vdW-DF2": 0.334, "PBEsol": 0.297, "HSE06": 0.392}, "barrier for hopping, in any other direction": {"r²SCAN+rVV10": 1.199, "rev-vdW-DF2": 1.21, "PBEsol": 1.118, "HSE06": 1.163}, "adsorption energy": {"r²SCAN+rVV10": -1.905, "rev-vdW-DF2": -2.1, "PBEsol": -2.224, "HSE06+D3(BJ)": -2.078}}, "agreement_between_methods": ["The barrier for hopping spans 0.119 eV among these 4 methods, or 33% of their mean size.", "The adsorption energy spans 0.319 eV among these 4 methods, or 15% of their mean size.", "They agree on the sign of each energy that more than one of them gives."], "rates_per_second": {"about": "At 25, 100, 250 and 400 °C, for crossing one copy of that saddle from the site that its barrier counts from, by transition-state theory with no tunnelling or recrossing. Every method takes r²SCAN+rVV10's prefactors, which treat the adatom alone, on a held slab, as a quantum harmonic oscillator. The prefactors haven't been checked against measurements, and an error of 0.1 eV in a barrier changes a rate 49-fold at 25 °C and 5.6-fold at 400 °C.", "hopping, in the easiest direction": {"prefactor": "2.0e12, 2.0e12, 2.0e12, 2.0e12 (from vibrations of 2.4, 2.6 and 3.0 THz at the site, and 2.9 and 3.2 THz across the saddle)", "r²SCAN+rVV10": "1.9e5, 4.8e6, 2.0e8, 1.5e9", "rev-vdW-DF2": "4.5e6, 6.2e7, 1.2e9, 6.3e9", "PBEsol": "1.9e7, 1.9e8, 2.7e9, 1.2e10", "HSE06": "4.7e5, 1.0e7, 3.3e8, 2.3e9", "fastest_over_slowest": "1.0e2, 40, 14, 7.8"}, "hopping, in any other direction": {"prefactor": "3.4e12, 3.4e12, 3.4e12, 3.4e12 (from vibrations of 2.4, 2.6 and 3.0 THz at the site, and 1.4 and 4.0 THz across the saddle)", "r²SCAN+rVV10": "1.9e-8, 2.2e-4, 9.7e0, 3.6e3", "rev-vdW-DF2": "1.2e-8, 1.6e-4, 7.6e0, 3.0e3", "PBEsol": "4.4e-7, 2.7e-3, 5.8e1, 1.5e4", "HSE06": "7.6e-8, 6.7e-4, 2.1e1, 6.7e3", "fastest_over_slowest": "36, 17, 7.7, 4.9"}}, "routes_in_r²SCAN+rVV10": {"barrier for hopping, in the easiest direction": "The route runs along the [1-10] chains. On the corrected potential the route has 1 move, of 4.0 Å, and advances by (-4.0, 0.0) Å.", "barrier for hopping, in any other direction": "The route runs across the [1-10] chains. On the corrected potential the route has 1 move, of 5.7 Å, and advances by (0.0, -5.7) Å."}, "sites_and_saddles_in_r²SCAN+rVV10": {"lowest site": {"nearest_neighbours_A": "1 As at 2.75, 2 Ga at 2.88", "height_over_the_clean_slab's_outermost_atom_A": 1.02, "most_displaced_atom_of_the_slab": "Ga, by 0.42 Å", "adatom's_Bader_charge_e": 0.05, "adatom's_Hirshfeld_moment_muB": 0.57, "cell's_moment_muB": 1.0, "highest_filled_and_lowest_empty_level_at_the_sampled_k_points_from_the_vacuum_eV": {"r²SCAN+rVV10": [-5.18, -4.39], "HSE06+D3(BJ)": [-5.33, -4.21]}, "atoms_around_the_adatom_A": "Sb 0.00 0.00 0.00; As 0.00 -2.47 -1.21; Ga 1.88 1.66 -1.40; Ga -1.88 1.66 -1.40; As 0.00 3.19 -1.02; Ga 0.00 -1.25 -3.39; As 2.00 0.15 -3.32; As -2.00 0.15 -3.32"}, "saddle of the hop in the easiest direction": {"energy_over_the_lowest_site_eV": 0.416, "nearest_neighbours_A": "1 Ga at 2.74, 2 As at 2.85", "height_over_the_clean_slab's_outermost_atom_A": 1.29, "most_displaced_atom_of_the_slab": "Ga, by 0.67 Å", "adatom's_Bader_charge_e": 0.14, "adatom's_Hirshfeld_moment_muB": 0.41, "cell's_moment_muB": 1.0, "highest_filled_and_lowest_empty_level_at_the_sampled_k_points_from_the_vacuum_eV": {"r²SCAN+rVV10": [-4.57, -4.09], "HSE06+D3(BJ)": [-4.59, -3.88]}, "adatom's_rough_share_of_the_motion_along_the_path": 0.79, "atoms_around_the_adatom_A": "Sb 0.00 0.00 0.00; Ga 0.00 2.27 -1.54; As -1.92 -1.59 -1.39; As 1.92 -1.59 -1.39; Ga 0.00 -2.92 -2.00; As 0.00 1.03 -3.64; Ga -1.95 -0.40 -3.58; Ga 1.95 -0.40 -3.58"}, "saddle of the hop in another direction": {"energy_over_the_lowest_site_eV": 1.199, "nearest_neighbours_A": "1 As at 2.60, 1 Ga at 3.02", "height_over_the_clean_slab's_outermost_atom_A": 1.7, "most_displaced_atom_of_the_slab": "As, by 0.42 Å", "adatom's_Bader_charge_e": 0.0, "adatom's_Hirshfeld_moment_muB": 0.65, "cell's_moment_muB": 1.0, "highest_filled_and_lowest_empty_level_at_the_sampled_k_points_from_the_vacuum_eV": {"r²SCAN+rVV10": [-4.73, -4.06], "HSE06+D3(BJ)": [-4.83, -3.9]}, "adatom's_rough_share_of_the_motion_along_the_path": 0.65, "atoms_around_the_adatom_A": "Sb 0.00 0.00 0.00; As 1.34 -0.75 -2.10; Ga -0.78 -1.89 -2.22; As -2.71 -0.56 -1.71; Ga 1.35 0.72 -4.03; Ga -0.66 3.73 -2.25"}}, "clean_surface": {"band_edges_on_a_Γ_centred_2x2_mesh_from_the_vacuum_eV": {"r²SCAN+rVV10": [-5.17, -4.16], "HSE06+D3(BJ)": [-5.33, -4.0]}, "the_same_at_the_k_points_of_the_adatom's_runs,_which_can_miss_the_edges": {"r²SCAN+rVV10": [-5.54, -3.85], "HSE06+D3(BJ)": [-5.7, -3.67]}}, "free_atom": {"moment_muB": {"r²SCAN+rVV10": 3.0, "rev-vdW-DF2": 3.0, "PBEsol": 3.0, "HSE06+D3(BJ)": 3.0}}, "run_times": ["r²SCAN+rVV10 relaxation of a clean slab (60 atoms): 88 s on 16 vCPUs (AMD EPYC).", "search for sites and paths on the learned potential PET-MAD-S v1.6.0 (61 atoms): 115 s on 8 vCPUs (Intel Xeon).", "r²SCAN+rVV10 single points that steer the search in the DFT code, 10 runs (61 atoms): 13 to 27 s each on one H100.", "search for sites and paths on the learned potential PET-MAD-S v1.6.0, corrected to the DFT points so far, 6 runs (61 atoms): 75 to 396 s each on 8 vCPUs (AMD EPYC, Intel Xeon).", "r²SCAN+rVV10 points that settle a minimum, and its search for lower states, in the DFT code, 2 runs (61 atoms): 34 to 44 s each on one H100.", "r²SCAN+rVV10 points that settle a saddle, and its search for lower states, in the DFT code, 2 runs (61 atoms): 54 to 97 s each on one H100.", "r²SCAN+rVV10 single point of a clean slab, with the search for lower states, in the DFT code (60 atoms): 107 s on 16 vCPUs (AMD EPYC).", "r²SCAN+rVV10 states of a free atom in the DFT code (1 atoms): 40 s on 8 vCPUs (AMD EPYC).", "r²SCAN+rVV10 single point of a clean slab, for its band edges, in the DFT code (60 atoms): 7 s on one H200.", "r²SCAN+rVV10 single points for the adatom's vibrations in the DFT code, 3 runs (61 atoms): 22 to 31 s each on one H100.", "rev-vdW-DF2 relaxation of a clean slab, 2 runs (60 atoms): 38 to 86 s each on 16 vCPUs (AMD EPYC, Intel Xeon).", "rev-vdW-DF2 single point of a clean slab, with the search for lower states, in the DFT code (60 atoms): 60 s on 16 vCPUs (AMD EPYC).", "rev-vdW-DF2 states of a free atom in the DFT code (1 atoms): 35 s on 8 vCPUs (Intel Xeon).", "rev-vdW-DF2 points that settle a minimum, and its search for lower states, in the DFT code (61 atoms): 55 s on one H100.", "rev-vdW-DF2 points that settle a saddle, and its search for lower states, in the DFT code, 2 runs (61 atoms): 53 to 58 s each on one H100.", "PBEsol relaxation of a clean slab, 2 runs (60 atoms): 19 to 67 s each on 16 vCPUs (AMD EPYC, Intel Xeon).", "PBEsol single point of a clean slab, with the search for lower states, in the DFT code (60 atoms): 86 s on 16 vCPUs (Intel Xeon).", "PBEsol states of a free atom in the DFT code (1 atoms): 12 s on 8 vCPUs (AMD EPYC).", "PBEsol points that settle a minimum, and its search for lower states, in the DFT code (61 atoms): 29 s on one H100.", "PBEsol points that settle a saddle, and its search for lower states, in the DFT code, 2 runs (61 atoms): 35 to 70 s each on one H100.", "HSE06+D3(BJ) single point of a clean slab, with the search for lower states, in the DFT code (60 atoms): 33 s on one H200.", "HSE06+D3(BJ) states of a free atom in the DFT code (1 atoms): 36 s on 8 vCPUs (Intel Xeon).", "HSE06+D3(BJ) single point of a clean slab, for its band edges, in the DFT code (60 atoms): 12 s on one H200.", "HSE06+D3(BJ) single points, with the search for lower states, in the DFT code (61 atoms): 82 s on one H100."]}